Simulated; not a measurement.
{"title": "Later ligand exchange, on hydroxylated α-Al₂O₃(0001), with 15.3 bridging OH per nm²: first Zr(NEtMe)₄ binds at O–H and loses NEtMe as HNEtMe; then the grafted group loses NEtMe as HNEtMe to another O–H; and in this step the grafted group loses NEtMe as HNEtMe to another O–H", "sort": "later ligand exchange", "process": "Steps of this sort occur in a precursor's half-cycle of atomic layer deposition. These molecules and this surface are one of many combinations that were calculated for comparison, and need not be a working process.", "equation": "O–H* + (O)₂Zr(NEtMe)₂* → (O)₃Zr(NEtMe)* + HNEtMe", "notation": "A star marks what is bound to the surface. The atoms before a grafted atom count the surface's hydrogens that its ligands have taken, and it may be bonded to more. NEtMe is ethylmethylamido.", "surface": "hydroxylated α-Al₂O₃(0001), with 15.3 bridging OH per nm², carrying the product of O–H* + Zr(NEtMe)₄ → O–Zr(NEtMe)₃* + HNEtMe, and then of O–H* + O–Zr(NEtMe)₃* → (O)₂Zr(NEtMe)₂* + HNEtMe. Its Zr atom is bonded to two O and one OH of the face's own", "molecules": ["Zr(NEtMe)₄, tetrakis(ethylmethylamido)zirconium (TEMAZ)", "HNEtMe, ethylmethylamine"], "series": [{"series": "on several surfaces: first Zr(NEtMe)₄ binds at X–H and loses NEtMe as HNEtMe; then the grafted group loses NEtMe as HNEtMe to another X–H; and in this step the grafted group loses NEtMe as HNEtMe to another X–H", "what_changes": "the surface", "here": "hydroxylated α-Al₂O₃(0001), with 15.3 bridging OH per nm²"}, {"series": "on hydroxylated α-Al₂O₃(0001), with 15.3 bridging OH per nm²: first M(NEtMe)₄ binds at O–H and loses NEtMe as HNEtMe; then the grafted group loses NEtMe as HNEtMe to another O–H; and in this step the grafted group loses NEtMe as HNEtMe to another O–H", "what_changes": "the central atom M", "here": "Zr"}, {"series": "on hydroxylated α-Al₂O₃(0001), with 15.3 bridging OH per nm²: first ZrL₄ binds at O–H and loses L as HL; then the grafted group loses L as HL to another O–H; and in this step the grafted group loses L as HL to another O–H", "what_changes": "the ligand L", "here": "NEtMe"}, {"series": "on hydroxylated α-Al₂O₃(0001), with 15.3 bridging OH per nm²: Zr(NEtMe)₄ loses one NEtMe after another, the first as it arrives from the gas", "what_changes": "the number of ligands already lost", "here": 2}], "method": {"slab": "The slab was cut from the bulk crystal, with 4 Al–O₃–Al layers, of which the lowest is held. Each outer Al was replaced by three H. Its back is bare and relaxed. The cell has r²SCAN+rVV10's own lattice constants. For this record DFT relaxed all but the 35 held atoms of the slab's 177 (Al₄₉ZrC₆H₃₅N₂O₈₄), in a periodic cell of 12.58 by 12.58 Å at 120° (1.37 nm²) that is 25 Å high. Any DFT that went into making the slab beforehand, as for its lattice constants, was done in our DFT code, another plane-wave PAW code.", "dft": "Plane-wave PAW DFT in VASP 6.6.1, with a cutoff of 500 eV, the Γ point alone, Gaussian smearing of 0.01 eV and a dipole correction. Each gas is one molecule in a box, at the same cutoff. The PAW datasets are VASP's Al, C_GW_new, H_GW, N_GW_new, O_GW_new and Zr_sv_GW, whose projectors are applied in real space on slabs. Structures were converged on r²SCAN+rVV10's own forces, to 0.03 eV/Å unless a doubt says otherwise, by our optimiser, in which a learned potential only chooses the next point. Each energy is then a single point from a fresh start, with its total moment held at a whole number. Where a closed shell on a slab had orbitals that polarise easily, or a narrow gap, a start with opposed moments was tried too, and a triplet if that won, if the gap was narrow or, in r²SCAN+rVV10, if one atom had filled and empty levels close together. A molecule with a small gap was tried at other total moments. Other methods began from r²SCAN+rVV10's moments, and on a slab kept an open shell's total. The lowest state is given, and that search can miss a lower one. The values in HSE06-D3(BJ), rev-vdW-DF2 and RPBE are such single points on r²SCAN+rVV10's structures, and not those methods' own minima or saddles. RPBE has no dispersion term, so can put a state that dispersion binds, as it does a large adsorbed molecule, far too high. Short launches in RPBE start each run, seed its spins, and print the charges of r²SCAN+rVV10's orbitals, which they then hold still. Their energies and forces, of which VASP can warn, aren't used.", "search": "Paths were searched with the potential PET-MAD (PET-MAD-S 1.6, learned from r²SCAN without spin), with D3(BJ) added. From 18 choices of reacting atoms it relaxed 224 poses with the bonds half made, tried to climb from 32 of them to saddles, and drove the bonds from 20 other starts, and found 47 paths, repeats included. The choices were of these sorts: at an OH bonded to two Al and one Zr, with that group's own hydrogen; at an OH bonded to two Al, with that group's own hydrogen; at an OH bonded to two Al and one Zr, with the proton of a neighbour, an OH bonded to two Al; at an OH bonded to two Al, with the proton of a neighbour, an OH bonded to two Al. A second learned potential made 192 further searches for saddles. 7 of the lowest paths were then tried in DFT. The record gives one that runs downhill from the gas if there is one, and otherwise the lowest, preferring those without side reactions. Each saddle has a negative curvature in DFT, and was followed down on both sides. A lower path, or another reaction altogether, may exist.", "zero_point_terms": "They are harmonic, from the vibrations of 20 atoms at and around the reacting bonds, with all the others held. Each is for r²SCAN+rVV10's own states, and needn't suit a method whose value is between others. DFT's are from central differences of 0.03 Å, which soften the turning of an X–H, so that a free H₂'s or HF's reads up to about 200i cm⁻¹. "}, "known_errors": ["This sort of step missed our check against measurements. Against 4 measured apparent activation energies, of silanes with silica's OH and of water with Al–CH₃, with zero-point terms added, r²SCAN+rVV10 was off by 0.27 eV on average (31% of their mean size), and too low in 2. On the same structures the error was 0.26 eV (30%) in HSE06-D3(BJ), 0.28 eV (33%) in rev-vdW-DF2, 0.48 eV (56%) in RPBE. Of 5 differences over 0.3 eV between those cases, r²SCAN+rVV10 had the right sign in 3, and was off by 0.45 eV (55%) on average. One reference was measured in supercritical CO₂, and one is our slope through two measured rates. No barrier of a metal precursor, or on a nitride, was checked. As a rough test of energies, one molecule's ligand exchanges in r²SCAN+rVV10 released this share of a whole cycle's measured heat, which includes the film's condensation: 72% for Al₂O₃. These checks, and any counts of repeated searches, are from calculations in our DFT code, another code. On our DFT code's structures for 81 cases, VASP's barriers and energies differed from that code's by a mean 0.016 eV in r²SCAN+rVV10 (1.4% of their mean size), by 0.009 eV or less in HSE06-D3(BJ) and RPBE (under 1%), and by 0.031 eV in rev-vdW-DF2 (3%). In the 38 quickest of 64 cases that were repeated whole, r²SCAN+rVV10's values differed by a median 0.013 eV (1%). But three of those searches ended with another path or site, and had values up to fourfold, or 1.5 eV, apart.", "In 97 random steps of this kind, searched with one potential, a second search with twice the tries found a path more than 0.1 eV lower, or one with no barrier, in 16, where barriers averaged 0.9 eV. Three slower ones hadn't ended, and neither search can find a mechanism that wasn't among its routes.", "In our DFT code, a finer k-mesh moved barriers and reaction energies by under 0.01 eV on average (under 1%), and by 0.17 eV at most.", "Energies are electronic ones, extrapolated to no smearing, with no zero-point, thermal or entropy terms and no spin–orbit coupling. They hold for this slab and coverage, and the slab's size wasn't varied for this case."], "reacting_bonds": {"site_and_mechanism": "at an OH bonded to two Al and one Zr, with that group's own hydrogen", "bonds_to_form": ["H141–N168"], "bonds_to_break": ["O122–H141"], "bonds_free_to_break_or_stay": ["Zr153–N168"]}, "outcome": "One saddle was found on the path. The path's largest rise is from the path's end to the products apart.", "values": [{"quantity": "barrier", "definition": "The energy of the saddle less that of the surface before the step.", "eV": {"r²SCAN+rVV10": 0.1, "HSE06-D3(BJ)": 0.11, "rev-vdW-DF2": 0.08, "RPBE": 0.13}, "agreement": "The slab's 3 methods with dispersion span 0.03 eV.", "zero_point_term_to_add_eV": {"r²SCAN+rVV10": -0.08}}, {"quantity": "reverse barrier", "definition": "The energy of the saddle less that of the path's end.", "eV": {"r²SCAN+rVV10": 0.75, "HSE06-D3(BJ)": 0.75, "rev-vdW-DF2": 0.72, "RPBE": 0.79}, "agreement": "The slab's 3 methods with dispersion span 0.03 eV, or 4% of r²SCAN+rVV10's value.", "zero_point_term_to_add_eV": {"r²SCAN+rVV10": -0.17}}, {"quantity": "largest rise", "definition": "Each method's own largest rise from one state to a later one, between the reactants and the products, among the states that it calculated. In r²SCAN+rVV10 it's from the path's end to the products apart.", "eV": {"r²SCAN+rVV10": 0.86, "HSE06-D3(BJ)": 0.81, "rev-vdW-DF2": 0.8, "RPBE": 0.13}, "agreement": "The slab's 3 methods with dispersion span 0.06 eV, or 7% of r²SCAN+rVV10's value.", "zero_point_term_to_add_eV": {"r²SCAN+rVV10": -0.07}}, {"quantity": "reaction energy", "definition": "The energy of the products apart less that of the surface before the step. It's negative where the step releases energy. The surface after was relaxed from this path's end, and may not be in its lowest form.", "eV": {"r²SCAN+rVV10": 0.21, "HSE06-D3(BJ)": 0.17, "rev-vdW-DF2": 0.15, "RPBE": -0.97}, "agreement": "The slab's 3 methods with dispersion agree on the sign, and span 0.06 eV, or 29% of r²SCAN+rVV10's value. RPBE, without dispersion, has the opposite sign to r²SCAN+rVV10.", "zero_point_term_to_add_eV": {"r²SCAN+rVV10": 0.02}}, {"quantity": "reaction energy to the lowest product found", "definition": "The same equation's energy, to the lowest product of a separate search over sites and conformers, which a learned potential proposed and DFT relaxed. No path to that product was calculated. This case's series take this value. Its route or site, before it relaxed: at an OH bonded to two Al and one Zr, with the proton of a neighbour, an OH bonded to two Al. In it O115 is bonded to H141, Al111 and Al101; O122 is bonded to Al108, Al101 and Zr153; H141 is bonded to O115; Zr153 is bonded to O133, O122, O114 and N168.", "eV": {"r²SCAN+rVV10": 0.14, "HSE06-D3(BJ)": 0.11, "rev-vdW-DF2": 0.09, "RPBE": -1.05}, "agreement": "The slab's 3 methods with dispersion agree on the sign, and span 0.05 eV, or 36% of r²SCAN+rVV10's value. RPBE, without dispersion, has the opposite sign to r²SCAN+rVV10."}, {"quantity": "reaction energy before anything leaves", "definition": "The energy of the path's end less that of the surface before the step.", "eV": {"r²SCAN+rVV10": -0.66, "HSE06-D3(BJ)": -0.64, "rev-vdW-DF2": -0.65, "RPBE": -0.66}, "agreement": "The slab's 3 methods with dispersion agree on the sign, and span 0.02 eV, or 3% of r²SCAN+rVV10's value. RPBE, without dispersion, has the same sign as r²SCAN+rVV10.", "zero_point_term_to_add_eV": {"r²SCAN+rVV10": 0.09}}, {"quantity": "desorption energy of what leaves", "definition": "The energy of the products apart less that of the path's end. It includes the surface's relaxation afterwards, and no barrier to it was searched for.", "eV": {"r²SCAN+rVV10": 0.86, "HSE06-D3(BJ)": 0.81, "rev-vdW-DF2": 0.8, "RPBE": -0.3}, "agreement": "The slab's 3 methods with dispersion agree on the sign, and span 0.06 eV, or 7% of r²SCAN+rVV10's value. RPBE, without dispersion, has the opposite sign to r²SCAN+rVV10.", "zero_point_term_to_add_eV": {"r²SCAN+rVV10": -0.07}}], "rate_constants": {"about": "log₁₀ of rates in s⁻¹ over one saddle at one site, by harmonic transition-state theory. Each takes its method's energies, and r²SCAN+rVV10's quantum vibrations of the atoms that the zero-point terms cover, with those under 50 cm⁻¹ raised to that. The spread is that of the methods with dispersion. It isn't the whole error, since tunnelling, other paths, anharmonic motion and the other atoms' entropy are left out. None is given where a barrier is too low for the theory, or from a molecule that the method binds by under 3kT. They haven't been checked against measurements, and aren't rates of growth or etching.", "tables": [{"of": "Backwards from the path's end over the saddle. The molecule can desorb instead, so this doesn't rank gases by how readily they react.", "rates": [{"celsius": 100, "log10_per_second": {"r²SCAN+rVV10": 4.7, "HSE06-D3(BJ)": 4.8, "rev-vdW-DF2": 5.1, "RPBE": null}, "spread_in_decades": 0.4}, {"celsius": 200, "log10_per_second": {"r²SCAN+rVV10": 6.4, "HSE06-D3(BJ)": 6.5, "rev-vdW-DF2": 6.8, "RPBE": null}, "spread_in_decades": 0.4}, {"celsius": 300, "log10_per_second": {"r²SCAN+rVV10": 7.5, "HSE06-D3(BJ)": 7.6, "rev-vdW-DF2": 7.8, "RPBE": null}, "spread_in_decades": 0.3}, {"celsius": 400, "log10_per_second": {"r²SCAN+rVV10": 8.3, "HSE06-D3(BJ)": 8.4, "rev-vdW-DF2": 8.6, "RPBE": null}, "spread_in_decades": 0.3}]}]}, "notes": ["HSE06-D3(BJ)'s exact exchange is on VASP's coarser grid (PRECFOCK = Fast). "], "states": {"about": "All of these are r²SCAN+rVV10's, unless a key names another method. An atom's number is its place in the cell, and a bonded neighbour is any atom within about 1.3 times the sum of the covalent radii, which at a saddle can be a mere contact. Energies count from the surface before the step, with any arriving gas far away. An imaginary wavenumber is from DFT's curvature along a direction that the optimiser's model gave, so its size is roughly a lower limit. A slab's gap and edges are those of the whole thin slab at its k-points, surface states and underside included, so they aren't the material's own. Where a molecule has no bound empty level, its LUMO is a state of its box. The dipole is the whole cell's, and is positive where its positive end is on top. Bader's charges are from VASP's smooth valence density, in basins that critic2 found, and in tests lay up to 0.23 e from those of our DFT code (about 6% of Si's, and 10% of H's). ", "in_order": [{"state": "the surface before the step", "is": "a minimum", "energy_eV": 0.0, "lengths_Å": {"H141–N168": 1.99, "O122–H141": 0.98, "Zr153–N168": 2.17}, "bonded_neighbours_Å": {"O122": "H141 0.98, Al108 1.85, Al101 2.00, Zr153 2.31", "H141": "O122 0.98", "Zr153": "O114 1.93, O133 1.97, O122 2.31, N156 2.12, N168 2.17", "N168": "C167 1.45, C169 1.45, Zr153 2.17"}, "bader_charges_e": {"O122": -1.51, "H141": 0.66, "Zr153": 2.53, "N168": -1.31}, "gap_eV": {"r²SCAN+rVV10": 3.55, "HSE06-D3(BJ)": 4.1}, "band_edges_from_the_vacuum_eV": {"r²SCAN+rVV10": {"highest_filled": -4.35, "lowest_empty": -0.8}, "HSE06-D3(BJ)": {"highest_filled": -4.96, "lowest_empty": -0.86}}, "dipole_e_Å": 0.64}, {"state": "the path's start", "is": "a minimum", "energy_eV": 0.0, "lengths_Å": {"H141–N168": 1.97, "O122–H141": 0.99, "Zr153–N168": 2.18}}, {"state": "the saddle", "is": "a saddle", "energy_eV": 0.1, "lengths_Å": {"H141–N168": 1.41, "O122–H141": 1.15, "Zr153–N168": 2.29}, "angles_deg": {"O122–H141–N168": 146, "Zr153–N168–H141": 71}, "imaginary_wavenumber_per_cm": 742, "bonded_neighbours_Å": {"O122": "H141 1.15, Al108 1.83, Al101 1.97, Zr153 2.22", "H141": "O122 1.15, Zr153 2.26", "Zr153": "O114 1.92, O133 1.95, O122 2.22, N156 2.11, N168 2.29, H141 2.26", "N168": "C167 1.45, C169 1.46, Zr153 2.29"}, "bader_charges_e": {"O122": -1.5, "H141": 0.58, "Zr153": 2.53, "N168": -1.3}, "gap_eV": {"r²SCAN+rVV10": 3.89, "HSE06-D3(BJ)": 4.42}, "dipole_e_Å": 0.77}, {"state": "the path's end", "is": "a minimum", "energy_eV": -0.66, "lengths_Å": {"H141–N168": 1.02, "O122–H141": 2.31, "Zr153–N168": 2.44}, "bonded_neighbours_Å": {"O122": "Al108 1.80, Al101 1.89, Zr153 2.02", "H141": "N168 1.02", "Zr153": "O114 1.93, O133 1.94, O122 2.02, N156 2.17, N168 2.44", "N168": "H141 1.02, C167 1.47, C169 1.47, Zr153 2.44"}, "bader_charges_e": {"O122": -1.51, "H141": 0.45, "Zr153": 2.54, "N168": -1.2}, "gap_eV": {"r²SCAN+rVV10": 3.57, "HSE06-D3(BJ)": 4.03}, "dipole_e_Å": 1.14}, {"state": "the surface after the step", "is": "a minimum", "bonded_neighbours_Å": {"O122": "Al108 1.80, Al101 1.88, Zr153 1.95", "Zr153": "O133 1.94, O122 1.95, O114 1.95, N156 2.07, C155 2.88"}, "bader_charges_e": {"O122": -1.47, "Zr153": 2.53}, "gap_eV": {"r²SCAN+rVV10": 3.86, "HSE06-D3(BJ)": 4.44}, "band_edges_from_the_vacuum_eV": {"r²SCAN+rVV10": {"highest_filled": -4.67, "lowest_empty": -0.81}, "HSE06-D3(BJ)": {"highest_filled": -5.3, "lowest_empty": -0.86}}, "dipole_e_Å": 0.61}, {"state": "the leaving gas", "is": "a molecule of C₃H₉N", "lengths_Å": {"H141–N168": 1.02}, "bonded_neighbours_Å": {"H141": "N168 1.02", "N168": "H141 1.02, C169 1.45, C167 1.46"}, "bader_charges_e": {"H141": 0.39, "N168": -1.14}, "homo_lumo_gap_eV": {"r²SCAN+rVV10": 5.1, "HSE06-D3(BJ)": 5.56}}]}, "structures": {"about": "Positions in Å of the reacting groups and the atoms that hold them, with the vacuum along +z. The slab is periodic in its plane, so two bonded atoms may be printed a cell apart. The minima and saddles are r²SCAN+rVV10's.", "the path's start": "Al101 0.92 9.86 11.36; Al108 -1.83 9.36 11.69; O114 1.64 6.68 12.64; O122 -0.30 8.90 12.63; O133 -1.36 6.20 12.67; H141 -0.27 9.34 13.51; Zr153 0.10 6.94 13.77; N156 0.23 5.34 15.16; C166 -2.31 8.27 15.85; C167 -0.90 8.54 16.35; N168 0.06 8.52 15.27; C169 1.38 8.89 15.76; H170 -2.37 7.28 15.35; H171 -2.63 9.05 15.15; H172 -3.03 8.24 16.67; H173 -0.90 9.53 16.85; H174 -0.64 7.80 17.13; H175 2.13 8.80 14.97; H176 1.70 8.27 16.62; H177 1.41 9.94 16.11", "the saddle": "Al101 0.90 9.86 11.39; Al108 -1.81 9.36 11.71; O114 1.64 6.68 12.63; O122 -0.30 8.93 12.65; O133 -1.36 6.21 12.66; H141 -0.21 9.26 13.75; Zr153 0.08 7.02 13.70; N156 0.20 5.57 15.23; C166 -2.36 8.69 15.66; C167 -0.95 9.02 16.12; N168 0.04 8.85 15.08; C169 1.36 9.21 15.60; H170 -2.42 7.64 15.32; H171 -2.66 9.37 14.85; H172 -3.08 8.80 16.48; H173 -0.93 10.05 16.50; H174 -0.69 8.37 16.99; H175 2.13 9.06 14.85; H176 1.61 8.62 16.50; H177 1.40 10.27 15.90", "the path's end": "Al101 0.89 9.84 11.40; Al108 -1.78 9.36 11.72; O114 1.62 6.70 12.62; O122 -0.26 8.92 12.59; O133 -1.37 6.18 12.64; H141 -0.86 9.55 14.73; Zr153 0.01 7.17 13.58; N156 0.30 5.77 15.21; C166 -2.70 8.11 15.98; C167 -1.31 8.52 16.45; N168 -0.44 8.83 15.32; C169 0.88 9.29 15.75; H170 -2.64 7.20 15.37; H171 -3.16 8.92 15.39; H172 -3.35 7.90 16.82; H173 -1.38 9.38 17.13; H174 -0.85 7.70 17.00; H175 1.53 9.45 14.88; H176 1.33 8.52 16.39; H177 0.82 10.22 16.33"}, "run_times": ["search for the lowest product with the learned potential PET-MAD and D3(BJ), 3 runs (177 to 203 atoms): 541 to 1,555 s each on 16 vCPUs (AMD EPYC, Intel Xeon).", "first guesses at the step's saddles with the learned potential PET-MAD and D3(BJ), 3 runs (177 to 203 atoms): 995 to 1,513 s each on 16 vCPUs (AMD EPYC).", "relaxations with a learned potential, and not DFT, 3 runs (164 to 190 atoms): 18 to 87 s each on one shared H100.", "checks of the proposed structures with the learned potential PET-MAD and D3(BJ), 4 runs (177 to 203 atoms): 87 to 205 s each on 8 vCPUs (AMD EPYC, Intel Xeon).", "r²SCAN+rVV10 relaxation in VASP, with the learned potential PET-MAD choosing the steps, 16 runs (154 to 190 atoms): 440 to 1,803 s each on 32 vCPUs (AMD EPYC, Intel Xeon).", "r²SCAN+rVV10 single point in VASP, after a rough start in RPBE, 19 runs (154 to 190 atoms): 254 to 1,324 s each on 32 vCPUs (AMD EPYC, Intel Xeon).", "r²SCAN+rVV10 relaxation of a molecule in VASP, with the learned potential PET-MAD choosing the steps, 3 runs (13 to 49 atoms): 177 to 4,454 s each on 8 vCPUs (AMD EPYC).", "r²SCAN+rVV10 single point of a molecule in VASP, after a rough start in RPBE, 3 runs (13 to 49 atoms): 156 to 6,164 s each on 8 vCPUs (AMD EPYC).", "search for the step's paths with the learned potential PET-MAD and D3(BJ) (177 atoms): 6,690 s on 16 vCPUs (Intel Xeon).", "searches for saddles and their ends with a learned potential, and not DFT, 3 runs (177 atoms): 39 to 451 s each on one shared H100.", "turning groups about their bonds, with no energies: 5 s on 4 vCPUs (AMD EPYC).", "r²SCAN+rVV10 search for saddles and their ends in VASP, with the learned potential PET-MAD choosing the steps (177 atoms): 12,926 s on 32 vCPUs (AMD EPYC).", "rev-vdW-DF2 single point in VASP, after a rough start in RPBE, 5 runs (164 to 177 atoms): 231 to 556 s each on 16 vCPUs (AMD EPYC, Intel Xeon).", "RPBE single point in VASP, after a rough start in RPBE, 5 runs (164 to 177 atoms): 192 to 715 s each on 16 vCPUs (AMD EPYC).", "HSE06-D3(BJ) single point in VASP, after a rough start in RPBE, 5 runs (164 to 177 atoms): 687 to 1,060 s each on 32 vCPUs (AMD EPYC, Intel Xeon).", "rev-vdW-DF2 single point of a molecule in VASP, after a rough start in RPBE (13 atoms): 74 s on 8 vCPUs (AMD EPYC).", "RPBE single point of a molecule in VASP, after a rough start in RPBE (13 atoms): 50 s on 8 vCPUs (AMD EPYC).", "HSE06-D3(BJ) single point of a molecule in VASP, after a rough start in RPBE (13 atoms): 49 s on 8 vCPUs (Intel Xeon).", "r²SCAN+rVV10 force constants by finite differences in VASP, 4 runs (164 to 177 atoms): 3,576 to 14,974 s each on 32 vCPUs (AMD EPYC, Intel Xeon).", "r²SCAN+rVV10 force constants by finite differences in VASP (13 atoms): 3,120 s on 8 vCPUs (Intel Xeon)."]}